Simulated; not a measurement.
{"formula": "YICl2", "space_group": "C2/m", "property": "relaxed structure and formation energy", "method": {"name": "r²SCAN+rVV10", "program": "dft", "known_error": "On layered crystals in our tests, it missed measured formation enthalpies by 0.08 eV per atom and volumes by 1.9% on average. Its competing phases and elements may have used any of our builds. Put on one zero, their energies agreed within 0.13 meV per atom in nine of ten, but about one magnetic run in fifty ended in another state."}, "notes": ["The values with spin–orbit coupling rest on a further run, with no atom moved. All the others leave it out.", "The hull is built from a list of measured and predicted phases of these elements, in the same method. Most of those were relaxed by a learned potential and then loosely by DFT, which in a few left the potential's cell as it was.", "In our tests the cohesive energies of 22 transition metals missed by 0.4 eV per atom on average, and a compound carries its elements' errors in proportion.", "The formation energy is relative to hcp Y (ferromagnetic in r²SCAN+rVV10, unlike the real metal; the moments lower that metal by about 40 meV per Y atom), solid I₂ and Cl₂ molecules.", "Our list of phases has no other structure of this formula, so none was compared.", "The gap of a halide in r²SCAN+rVV10 is typically 25 to 35% too narrow, by our tests.", "With spin–orbit coupling a gap in r²SCAN+rVV10 is usually too narrow, so it needn't be nearer the real one than the gap without."], "values": {"formation_energy_eV_per_atom": -2.322, "energy_above_hull_meV_per_atom": 22, "cohesive_energy_eV_per_atom": 4.43, "band_gap_eV": 3.71, "gap_is_direct": false, "least_direct_gap_eV": 3.9, "density_g_per_cm3": 3.47, "volume_Å3_per_atom": 34.3, "magnetic_order": "none", "formation_energy_with_spin_orbit_eV_per_atom": -2.316, "band_gap_with_spin_orbit_eV": 3.52, "least_direct_gap_with_spin_orbit_eV": 3.7, "dimensions_of_bonding": 2, "is_polar": false, "nearest_neighbours_Å": {"Y–Cl": 2.64, "Y–I": 3.02}, "neighbours": {"Y": "4 Cl (2 at 2.64 and 2 at 2.65 Å) and 2 I at 3.02 Å [YCl₄I₂ octahedron, angles 83 to 95°]", "I": "2 Y at 3.02 Å (92° apart)", "Cl": "2 Y at 2.64 and 2.65 Å (97° apart)"}, "shortest_distances_of_other_pairs_Å": {"Y–Y": 3.97}, "lowest_mixture_of_other_formulas": [{"formula": "YCl3", "space_group": "Cmcm", "share_of_atoms": 0.667, "formation_energy_eV_per_atom": -2.705, "structure_is_from": "our own calculations"}, {"formula": "YI3", "space_group": "R-3", "share_of_atoms": 0.333, "formation_energy_eV_per_atom": -1.624, "structure_is_from": "the Materials Project"}], "energy_above_that_mixture_meV_per_atom": 22}, "structure": {"cell": {"a": 6.738, "b": 12.883, "c": 6.453, "beta": 101.52}, "sites": [["Y", "4g", 0, 0.1686, 0], ["I", "4i", 0.2237, 0, 0.2785], ["Cl", "8j", 0.2767, 0.1888, 0.7659]], "relaxed_in": "r²SCAN+rVV10", "before_relaxation": {"source": "a calculated one from the Open Quantum Materials Database", "space_group": "C2/m", "cell": {"a": 7, "b": 12.805, "c": 6.812, "beta": 108.33}, "sites": [["Y", "4g", 0, 0.173, 0], ["I", "4i", 0.2359, 0, 0.2754], ["Cl", "8j", 0.244, 0.1877, 0.7703]]}}, "notes_on_the_results": {"notes": ["DFT reaches this structure both by itself and after a learned potential has taken the relaxation's first steps. No distortion of lower symmetry was looked for, except any that an order of spins or orbitals brings, so the crystal may be unstable against one.", "Through its 2 I and 4 Cl, Y shares edges with 3 Y.", "The strongest bonds, judged by their lengths, form layers, and the shortest contact between those is Cl–Cl at 3.73 Å.", "The YCl₃ in the mixture lies 29 meV per atom below a measured form, which is in space group C2/m (COD 1528118).", "No moments survive from a start with parallel spins.", "The band gap is indirect, from a point near k = (0.27, 1, −0.52) to the zone-boundary point k = (0, 1, 0). The least direct gap lies at a point near k = (0.15, 1, −0.18). Here k is in the reciprocal axes of the conventional cell."]}, "run_times": {"relaxation_and_ground_state": ["The learned potential PET-MAD, first guess at the structure, which DFT may not use (8 atoms): 12 s on 4 vCPUs (AMD EPYC).", "r²SCAN+rVV10 single point, 3 runs (8 atoms): from 5 s (3×3×3 k-mesh) to 8 s (36 k-points, spin-polarised) on 4 vCPUs (AMD EPYC), summing to 21 s.", "r²SCAN+rVV10 relaxation, 3 runs (8 atoms): from 6 s (3×3×3 k-mesh, 2 steps) to 19 s (36 k-points, 8 steps) on 4 vCPUs, summing to 41 s.", "r²SCAN+rVV10 relaxation (8 atoms, 160 k-points, 2 steps): 22 s on 16 vCPUs (AMD EPYC).", "r²SCAN+rVV10 single point with band energies (8 atoms, 36 k-points, bands at 65 k-points): 6 s on 16 vCPUs (Intel Xeon).", "r²SCAN+rVV10 single point with band energies (8 atoms, 36 k-points, bands at 30 k-points): 8 s on 4 vCPUs (AMD EPYC).", "r²SCAN+rVV10+SOC single point with band energies, 2 runs (8 atoms, 3×3×3 k-mesh): 9 s (bands at 12 k-points) and 9 s (with a search for the band edges over many further k-points) on 16 vCPUs (Intel Xeon).", "Together these used 18 vCPU-minutes."]}}